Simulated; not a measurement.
{"formula": "CsK2SbF6", "space_group": "R3", "property": "Bader charges", "method": {"name": "r²SCAN, with Bader's analysis of the density", "program": "our DFT code", "known_error": "In our tests on over 100 crystals, our DFT code's and VASP's mean charges of an element differed by 0.01 e in the median, and by about 0.3 e at most, in perchlorates, where our DFT code's match a calculation with all the electrons."}, "notes": ["A Bader charge is not an oxidation state: in a salt it's usually smaller, and in an alloy it also counts how the atoms share the space.", "Our own script averages the atoms' charges, and gives any maximum of the density on a bond between two like atoms of a non-metal or metalloid to those atoms.", "The values leave out spin–orbit coupling.", "The remaining notes are on the crystal's structure and ground state.", "The gap of a halide in r²SCAN is typically 25 to 35% too narrow, by our tests."], "structure": {"cell": {"a": 6.779, "c": 15.4}, "sites": [["Cs", "3a", 0, 0, 0], ["K", "3a", 0, 0, 0.2393], ["K", "3a", 0, 0, 0.747], ["Sb", "3a", 0, 0, 0.5119], ["F", "9b", 0.0104, 0.3533, 0.8095], ["F", "9b", 0.1127, 0.6722, 0.2673]], "relaxed_in": "r²SCAN", "starting_structure": "a calculated one from the Alexandria database"}, "values": {"mean_charges_e": {"Cs": 0.92, "K": 0.89, "Sb": 2.2, "F": -0.82}, "mean_basin_volumes_Å3": {"Cs": 37.0, "K": 20.3, "Sb": 20.6, "F": 17.2}}, "ground_state": {"method": "r²SCAN", "program": "our DFT code", "energy_above_hull_meV_per_atom": 52, "magnetic_order": "none"}, "run_times": {"this_property": ["Our DFT code, r²SCAN single point with Bader charges (10 atoms, 6×6×6 k-mesh): 22 s on 4 vCPUs (Intel Xeon)."]}}